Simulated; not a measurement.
{"formula": "Ag3RuO3F3", "space_group": "R3", "property": "orbital make-up of the electronic states", "method": {"name": "r²SCAN, with Löwdin's projections of the states", "program": "our DFT code", "known_error": "In our tests on 61 crystals, our DFT code and VASP agreed within 0.05 eV on a centre and 1 point on a share nine times in ten, but another choice of orbitals often changes a share by 10 to 60% of itself, and typically moves a centre by 0.1 eV, or by 0.3 for an early metal's d and 0.7 for a metal's p."}, "notes": ["Our DFT code projects the states on free atoms' orbitals, made orthogonal by Löwdin's method, and our own script averages over energy, so counts and shares are approximate.", "A shell's centre is the mean energy of the middle 80% of its filled states, over all its element's atoms, and its marks are the means around their 10% and 90% points. Its count includes its share of the bonds, so a formally empty shell has one too.", "What a shell has below the lowest energy that is counted, as in the 2s bands of N, O and F, is left out, so its count can be short.", "Energies are from the Fermi level, and states are counted down to −12 eV. A shell may have gaps between its marks, so its centre is a mean and needn't be a level. Weight in a distant band can pull a mark far out, and the centre too.", "Densities of states are of both spins, and are converged to about 5%, except beside narrow peaks and in dips. Those at the Fermi level are averaged over about 0.1 eV, so beside a steep edge they take in its tail.", "The rest of the states lies in shells that aren't named, such as most elements' outer s, or in no orbital, as between the atoms. Most metals' empty p shells aren't projected on, so their neighbours' counts and shares take in part of that weight.", "The remaining notes are on the crystal's structure and ground state.", "Without a U, r²SCAN can turn an insulating oxide or halide with moments into a metal.", "r²SCAN can give a metal moments that are too large, or that the real one lacks, and can choose the wrong order."], "caution": "The crystal's structure or ground state is in some doubt; see the notes after the results.", "values": {"filled_shells": {"Ag 4d": {"electrons_per_atom": 9.8, "centre_eV": -2.16, "lower_mark_eV": -4.3, "upper_mark_eV": -1.2}, "Ru 4d": {"electrons_per_atom": 5.5, "centre_eV": -4.91, "lower_mark_eV": -7.1, "upper_mark_eV": -0.7}, "O 2p": {"electrons_per_atom": 4.8, "centre_eV": -3.98, "lower_mark_eV": -6.7, "upper_mark_eV": -0.8}, "F 2p": {"electrons_per_atom": 5.6, "centre_eV": -4.72, "lower_mark_eV": -6.6, "upper_mark_eV": -2.4}}, "states_at_the_fermi_level_per_eV_per_atom": 0.4, "mean_states_per_eV_per_atom_in_ranges_from_the_fermi_level": {"−1.5 to 0 eV": 0.79, "−0.3 to 0 eV": 0.38, "0 to 0.3 eV": 0.34, "0 to 1.5 eV": 0.27}, "shares_at_the_fermi_level_percent": {"O 2p": 41, "Ru 4d": 29, "Ag 4d": 20, "F 2p": 4, "the rest": 6}, "states_at_the_fermi_level_per_eV_per_atom_of_its_element": {"Ag 4d": 0.27, "Ru 4d": 1.16, "O 2p": 0.55, "F 2p": 0.052}}, "structure": {"cell": {"a": 5.857, "c": 13.473}, "sites": [["Ag", "3a", 0, 0, 0], ["Ag", "3a", 0, 0, 0.2274], ["Ag", "3a", 0, 0, 0.5001], ["Ru", "3a", 0, 0, 0.7648], ["O", "9b", 0.0203, 0.2797, 0.8286], ["F", "9b", 0.086, 0.7075, 0.3338]], "relaxed_in": "r²SCAN", "starting_structure": "a calculated one from the Open Quantum Materials Database"}, "ground_state": {"method": "r²SCAN", "program": "our DFT code", "energy_above_hull_meV_per_atom": 17, "magnetic_order": "ferromagnetic"}, "notes_on_the_results": {"notes": ["Within 1.5 eV of the Fermi level the density of states, per eV and atom and averaged over about 0.1 eV, is highest (2.12) at the lower end of that range. Unaveraged, it is under 0.002, as in a gap or a very light band, from about +0.28 to +0.68 eV.", "The remaining notes are on the crystal's structure and ground state.", "The Ru ions lie on a symmetry axis and, by a rough count from the net moment, may have their d level partly filled. Uniform strains that split it led to no clearly lower state, but no run started from a Jahn–Teller distortion that alternates from ion to ion. So r²SCAN could have missed a gap that needs such a distortion, or an order of the orbitals or charges.", "The ground state leaves out spin–orbit coupling, which is strong on Ru, and can change or remove the moments, and with them the order and any gap."]}, "run_times": {"this_property": ["Our DFT code, r²SCAN single point with density of states (10 atoms, 8×8×8 k-mesh, 14×14×14 k-mesh for the density of states, spin-polarised): 76 s on 16 vCPUs (AMD EPYC)."]}}